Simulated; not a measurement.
{"formula": "Pb4Fe3O8Cl", "space_group": "P4/mmm", "property": "phonon spectrum", "method": {"name": "harmonic phonons by finite displacements in r²SCAN+U", "program": "Our DFT code for the forces and phonopy 4.13 for the interpolation, with our own scripts for the force constants and sums", "known_error": "In our tests of r²SCAN, 11 of 136 crystals with a measured structure had an imaginary mode, and in 7 crystals whose lowest mode was at 20i to 73i cm⁻¹, VASP's lay within 9 cm⁻¹ of it."}, "notes": ["The force constants are from frozen waves at 6 distinct wavevectors, on a superlattice that is at least 7 Å across.", "The LO–TO splitting is from Born charges and ε∞ found by perturbation theory in our DFT code with PBEsol+U, on the crystal as relaxed in PBEsol+U, with a U of 3.5 eV on Fe, so the longitudinal modes and the highest frequency are less sure than the rest.", "The zone's boundary is listed only where a wave doubles the cell.", "The dispersion's lines are in the reciprocal axes of the conventional cell, and run from Γ up to the wave that doubles the primitive cell. A point with * is interpolated, which is least sure for the lowest branches, and can make a real mode imaginary. At ζ = 0 the longitudinal modes have their shift for that direction. On a superlattice under 10 Å across, a low mode with * can be off by half or more, as one was in our test of HfVGe.", "A negative frequency is an imaginary one.", "The vibrations are calculated without spin–orbit coupling, which can shift them with such heavy atoms.", "The remaining notes are on the crystal's structure and ground state.", "In our tests on oxides, the gap in r²SCAN with a U missed measured ones by 0.5 eV on average, and was about as often too wide as too narrow.", "With spin–orbit coupling a gap in r²SCAN+U is usually too narrow, so it needn't be nearer the real one than the gap without.", "r²SCAN+U can choose the wrong magnetic order, or give one to a crystal that really has none."], "caution": "Some of these results are doubtful; see the notes after them.", "structure": {"cell": {"a": 3.926, "c": 15.362}, "sites": [["Pb", "2g", 0, 0, 0.1155], ["Pb", "2g", 0, 0, 0.3781], ["Fe", "1c", 0.5, 0.5, 0], ["Fe", "2h", 0.5, 0.5, 0.2552], ["O", "2f", 0, 0.5, 0], ["O", "2h", 0.5, 0.5, 0.1339], ["O", "4i", 0, 0.5, 0.2871], ["Cl", "1d", 0.5, 0.5, 0.5]], "relaxed_in": "r²SCAN+U (U = 2.5 eV on Fe)", "starting_structure": "a calculated one from the Materials Project"}, "values": {"has_imaginary_modes": true, "most_imaginary_frequency_cm-1": -188, "most_imaginary_at": "A", "highest_frequency_cm-1": 729, "optical_frequencies_at_gamma_cm-1": [-80, -80, -28, -28, 40, 40, 57, 60, 60, 75, 108, 108, 115, 117, 136, 136, 149, 149, 149, 208, 208, 219, 219, 219, 224, 236, 243, 243, 272, 272, 285, 285, 286, 286, 341, 444, 447, 480, 480, 480, 480, 598, 598, 654, 688], "frequencies_at_zone_boundary_cm-1": {"M": [-188, -40, -40, -38, -38, 54, 68, 68, 77, 82, 82, 87, 91, 97, 97, 102, 116, 116, 153, 153, 185, 195, 195, 240, 240, 243, 249, 249, 264, 277, 277, 297, 297, 299, 299, 303, 303, 343, 343, 397, 463, 476, 498, 546, 563, 628, 646, 729], "A": [-188, -41, -41, -38, -38, 54, 64, 64, 75, 82, 82, 89, 91, 95, 95, 101, 126, 126, 146, 146, 185, 195, 195, 242, 244, 244, 246, 246, 265, 277, 277, 297, 297, 299, 299, 303, 303, 343, 343, 396, 466, 474, 498, 545, 563, 628, 647, 729], "Z": [-80, -80, -29, -29, 18, 18, 30, 31, 31, 56, 61, 61, 89, 108, 108, 115, 138, 138, 147, 147, 153, 155, 208, 208, 219, 219, 219, 223, 243, 243, 243, 272, 272, 286, 286, 286, 286, 426, 446, 449, 480, 480, 480, 480, 598, 598, 688, 689], "R": [-49, -28, -17, 27, 59, 62, 62, 66, 68, 68, 87, 89, 97, 104, 124, 130, 155, 157, 171, 191, 192, 207, 215, 240, 246, 253, 255, 257, 260, 275, 301, 308, 310, 321, 346, 347, 384, 392, 427, 435, 448, 448, 495, 500, 590, 590, 640, 692], "X": [-49, -29, -17, 27, 58, 59, 59, 66, 68, 78, 88, 91, 93, 105, 124, 128, 153, 157, 171, 191, 195, 208, 214, 240, 246, 253, 255, 257, 259, 275, 301, 305, 310, 325, 346, 347, 380, 398, 422, 438, 448, 448, 495, 500, 590, 591, 640, 692]}, "dispersion_cm-1": {"(ζ, 0, 0)": {"ζ = 0": [-80, -28, -28, 0, 0, 0, 39, 40, 40, 57, 60, 75, 85, 108, 115, 117, 136, 136, 137, 149, 149, 149, 208, 208, 219, 219, 220, 224, 236, 243, 254, 272, 272, 285, 285, 286, 341, 411, 444, 447, 480, 480, 480, 501, 598, 623, 654, 688], "ζ = 1/4*": [-41, -18, 11, 37, 58, 59, 59, 59, 67, 78, 84, 84, 90, 107, 113, 118, 127, 156, 156, 169, 193, 197, 213, 222, 229, 232, 232, 240, 247, 255, 274, 275, 311, 311, 326, 333, 364, 392, 420, 425, 468, 468, 496, 501, 594, 604, 646, 693], "ζ = 1/2": [-49, -29, -17, 27, 58, 59, 59, 66, 68, 78, 88, 91, 93, 105, 124, 128, 153, 157, 171, 191, 195, 208, 214, 240, 246, 253, 255, 257, 259, 275, 301, 305, 310, 325, 346, 347, 380, 398, 422, 438, 448, 448, 495, 500, 590, 591, 640, 692]}, "(ζ, ζ, 0)": {"ζ = 0": [-80, -28, -28, 0, 0, 0, 39, 40, 40, 57, 60, 75, 85, 108, 115, 117, 136, 136, 137, 149, 149, 149, 208, 208, 219, 219, 220, 224, 236, 243, 254, 272, 272, 285, 285, 286, 341, 411, 444, 447, 480, 480, 480, 501, 598, 623, 654, 688], "ζ = 1/4*": [-48, -12, 26, 47, 56, 58, 58, 59, 70, 76, 77, 82, 87, 97, 122, 124, 132, 135, 174, 180, 191, 204, 207, 211, 228, 242, 253, 256, 265, 271, 280, 280, 297, 298, 311, 339, 359, 385, 407, 407, 436, 448, 532, 535, 554, 615, 644, 710], "ζ = 1/2": [-188, -40, -40, -38, -38, 54, 68, 68, 77, 82, 82, 87, 91, 97, 97, 102, 116, 116, 153, 153, 185, 195, 195, 240, 240, 243, 249, 249, 264, 277, 277, 297, 297, 299, 299, 303, 303, 343, 343, 397, 463, 476, 498, 546, 563, 628, 646, 729]}, "(0, 0, ζ)": {"ζ = 0": [-80, -80, -28, -28, 0, 0, 0, 40, 40, 60, 60, 75, 79, 108, 108, 117, 136, 136, 145, 149, 149, 159, 208, 208, 219, 219, 219, 224, 243, 243, 243, 272, 272, 285, 285, 286, 286, 415, 447, 447, 480, 480, 480, 480, 598, 598, 683, 688], "ζ = 1/4*": [-80, -80, -28, -28, 11, 11, 19, 36, 36, 61, 61, 64, 86, 108, 108, 116, 137, 137, 148, 148, 149, 158, 208, 208, 219, 219, 219, 224, 243, 243, 243, 272, 272, 285, 285, 286, 286, 420, 447, 448, 480, 480, 480, 480, 598, 598, 685, 689], "ζ = 1/2": [-80, -80, -29, -29, 18, 18, 30, 31, 31, 56, 61, 61, 89, 108, 108, 115, 138, 138, 147, 147, 153, 155, 208, 208, 219, 219, 219, 223, 243, 243, 243, 272, 272, 286, 286, 286, 286, 426, 446, 449, 480, 480, 480, 480, 598, 598, 688, 689]}}, "density_of_states": {"bin_width_cm-1": 40, "percent_of_modes": [3, 13, 9, 7, 7, 9, 10, 9, 4, 3, 4, 4, 2, 3, 2, 2, 2, 2, 0], "percent_imaginary": 5.4}, "mean_frequency_cm-1": null, "zero_point_energy_meV_per_atom": null, "vibrational_entropy_J_per_K_mol_atoms": null, "isochoric_heat_capacity_J_per_K_mol_atoms": null}, "ground_state": {"method": "r²SCAN+U", "program": "our DFT code", "energy_above_hull_meV_per_atom": 19, "magnetic_order": "antiferromagnetic"}, "notes_on_the_results": {"notes": ["There are imaginary modes at 6 of the 6 wavevectors that were calculated. The lowest calculated mode is 188i cm⁻¹ at A. It has 100% of its kinetic energy on O, and moves the atoms mostly perpendicular to c. O moves furthest. So the crystal would distort at 0 K, unless zero-point motion prevents it. Heat can make such a structure stable, which harmonic phonons can't show.", "The optical frequencies at Γ are without the shift of the longitudinal modes, which takes none above the highest.", "The sums over the modes don't count as values, since they need every mode to be real. With every imaginary mode, which is 5.4% of all, taken as a real one of the same size, the sums over the zone give a mean frequency of 248 cm⁻¹, a zero-point energy of 46.0 meV per atom, and at 298 K an entropy of 31.0 and a heat capacity of 21.4 J/(K·mol of atoms). The lowest gap in the spectrum runs from 628 to 640 cm⁻¹.", "The forces are those of its calculated antiferromagnetic order at 0 K.", "The remaining notes are on the crystal's structure and ground state.", "The ground state's band edges weren't searched for again with spin–orbit coupling, so its gap with that may be too wide."]}, "run_times": {"this_property": ["Our DFT code, r²SCAN+U single point, 51 runs (spin-polarised): from 16 s (32 atoms, 64 k-points) to 2.5 min (64 atoms, 32 k-points) on 16 vCPUs, summing to 58 min.", "Our DFT code, PBEsol+U single point (32 atoms, 25 k-points, spin-polarised): 18 s on 4 vCPUs (AMD EPYC).", "Our DFT code, PBEsol+U relaxation, 2 runs (32 atoms, spin-polarised): 15 s (25 k-points, 7 steps) and 16 s (100 k-points, 2 steps) on 16 vCPUs (AMD EPYC).", "Our DFT code, PBEsol+U single point with band energies, 2 runs (32 atoms, 100 k-points, spin-polarised): 26 s (bands at 29 k-points) and 27 s (bands at 20 k-points) on 16 vCPUs (AMD EPYC).", "Our DFT code, PBEsol+U DFPT permittivity and Born charges with their ground state (32 atoms, 49 k-points, further k-points of its own for the field's response, spin-polarised): 91 s on 16 vCPUs (AMD EPYC).", "phonopy, phonon spectrum and thermal properties from given force constants (16 atoms): 3 s on 4 vCPUs (AMD EPYC).", "phonopy, phonon density of states from given force constants (16 atoms): 2 s on 4 vCPUs (AMD EPYC).", "phonopy, phonon dispersion from given force constants (16 atoms): 2 s on 4 vCPUs (AMD EPYC).", "Together these used 16 vCPU-hours."]}}